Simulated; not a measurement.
{"formula": "La5SiBi2", "space_group": "Pnma", "property": "electric field gradients and quadrupole couplings", "method": {"name": "r²SCAN+rVV10", "program": "dft", "known_error": "In our tests on 74 crystals, none a known magnet or with a U, 83 quadrupole couplings lay typically 10% from the measured ones, but small ones can be far off, and in four salts with nearly degenerate d orbitals Fe's Mössbauer splittings were mostly 1.6 to 3 times too large."}, "notes": ["The gradients are for atoms at rest. Vzz is the tensor's principal value of largest size. A coupling is the size of eQVzz/h, for the isotope's tabulated quadrupole moment Q (Stone, IAEA, INDC(NDS)-0833, 2021, and for Bi arXiv:2503.19488). A site's number counts its element's sites in the structure's order. The gradients are calculated with harder PAW data than usual, which can change the gradients at elements other than Bi by about a tenth.", "Spin–orbit coupling is left out, which can move the gradients at and beside Bi. In our tests it moved some heavy elements' by next to nothing, and Bi's in Bi₂Se₃ by over half.", "The gradients are those of the magnetic state, whose order, uneven filling of the orbitals or slight distortion can give a site a gradient or an asymmetry that the structure's symmetry forbids. Where it makes a site's atoms differ, the largest is given. An NQR line leaves out the hyperfine field of that order, which would split it.", "The remaining notes are on the crystal's structure and ground state.", "r²SCAN+rVV10 can give a metal moments that are too large, or that the real one lacks, and can choose the wrong order."], "caution": "Some of these results are doubtful; see the notes after them.", "values": {"sites": {"La1": {"Vzz_1e21_V_per_m2": -4.81, "asymmetry": 0.96, "isotope": "139La", "quadrupole_coupling_size_MHz": 23.9, "highest_NQR_line_MHz": 4.63}, "La2": {"Vzz_1e21_V_per_m2": -2.48, "asymmetry": 0.01, "isotope": "139La", "quadrupole_coupling_size_MHz": 12.3, "highest_NQR_line_MHz": 2.64}, "La3": {"Vzz_1e21_V_per_m2": 1.41, "asymmetry": 0.22, "isotope": "139La", "quadrupole_coupling_size_MHz": 7.01, "highest_NQR_line_MHz": 1.49}, "La4": {"Vzz_1e21_V_per_m2": -6.6, "asymmetry": 0.8, "isotope": "139La", "quadrupole_coupling_size_MHz": 32.9, "highest_NQR_line_MHz": 6.56}, "Si": {"Vzz_1e21_V_per_m2": 1.57, "asymmetry": 0.22}, "Bi": {"Vzz_1e21_V_per_m2": -10.2, "asymmetry": 0.54, "Vzz_axis": "at 46° to its shortest bond (to La)", "isotope": "209Bi", "quadrupole_coupling_size_MHz": 104, "highest_NQR_line_MHz": 17.0}}}, "structure": {"cell": {"a": 12.775, "b": 9.682, "c": 8.436}, "sites": [["La", "4c", 0.0004, 0.25, 0.0359], ["La", "4c", 0.2035, 0.25, 0.6342], ["La", "4c", 0.2894, 0.25, 0.1568], ["La", "8d", 0.0601, 0.5473, 0.3163], ["Si", "4c", 0.022, 0.25, 0.4086], ["Bi", "8d", 0.1749, 0.0075, 0.927]], "relaxed_in": "r²SCAN+rVV10", "starting_structure": "a guess, made by putting other elements into another crystal's structure, and relaxing or resizing it with learned potentials"}, "ground_state": {"method": "r²SCAN+rVV10", "program": "dft", "energy_above_hull_meV_per_atom": 0, "magnetic_order": "antiferromagnetic", "kind_of_order_is_decided_in_this_method": false}, "notes_on_the_results": {"notes": ["By Löwdin's projections, Bi's p orbital along the axis of Vzz holds 1.26 electrons, and the two across it 1.26 each on average. These counts move charge from anions to cations, so they compare only between sites with like neighbours, and to about 0.03 electron. In our tests an imbalance of under 0.2 electron followed the gradient poorly.", "At La1, La2, La3, La4 and Si, a coarser mesh of k-points may change the gradient by up to a quarter, or by 0.04 × 10²¹ V/m² where it is small.", "Where the asymmetry is near 1, Vzz's sign and axis say little.", "The remaining notes are on the crystal's structure and ground state.", "The magnetic order is undecided, since the lowest states are too close to rank with confidence."]}, "run_times": {"this_property": ["r²SCAN+rVV10 single point with electric field gradients, 2 runs (32 atoms, spin-polarised, 800 eV cutoff): 26 min (72 k-points) and 2.1 h (96 k-points) on 16 vCPUs (Intel Xeon).", "r²SCAN+rVV10 single point (32 atoms, 90 k-points, spin-polarised): 14 min on 16 vCPUs (Intel Xeon).", "Together these used 44 vCPU-hours."]}}